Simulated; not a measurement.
{"formula": "DyTi2Ga4", "space_group": "I4/mmm", "property": "orbital make-up of the electronic states", "method": {"name": "r²SCAN, with Löwdin's projections of the states", "program": "our DFT code", "known_error": "In our tests on 61 crystals, our DFT code and VASP agreed within 0.05 eV on a centre and 1 point on a share nine times in ten, but another choice of orbitals often changes a share by 10 to 60% of itself, and typically moves a centre by 0.1 eV, or by 0.3 for an early metal's d and 0.7 for a metal's p."}, "notes": ["Our DFT code projects the states on free atoms' orbitals, made orthogonal by Löwdin's method, and our own script averages over energy, so counts and shares are approximate.", "A shell's centre is the mean energy of the middle 80% of its filled states, over all its element's atoms, and its marks are the means around their 10% and 90% points. Its count includes its share of the bonds, so a formally empty shell has one too.", "Energies are from the Fermi level, and states are counted down to −17 eV. A shell may have gaps between its marks, so its centre is a mean and needn't be a level. Weight in a distant band can pull a mark far out, and the centre too.", "Densities of states are of both spins, and are converged to about 5%, except beside narrow peaks and in dips. Those at the Fermi level are averaged over about 0.1 eV, so beside a steep edge they take in its tail.", "The rest of the states lies in shells that aren't named, such as most elements' outer s, or in no orbital, as between the atoms. Most metals' empty p shells aren't projected on, so their neighbours' counts and shares take in part of that weight.", "The d shell of Dy is wide enough to take in part of the neighbours' states, so its weight in the filled states and at the Fermi level can be too high.", "The remaining notes are on the crystal's structure and ground state.", "Dy is calculated as trivalent, with its 4f electrons held in the core, so their moment and levels are left out. Its PAW file is pslibrary's, regenerated with an added f projector that was set by agreement with VASP.", "r²SCAN can give a metal moments that are too large, or that the real one lacks, and can choose the wrong order."], "values": {"filled_shells": {"Dy 5d": {"electrons_per_atom": 2.3, "centre_eV": -2.31, "lower_mark_eV": -7.0, "upper_mark_eV": -0.3}, "Ti 3d": {"electrons_per_atom": 2.9, "centre_eV": -1.5, "lower_mark_eV": -4.4, "upper_mark_eV": -0.3}, "Ga 4s": {"electrons_per_atom": 1.1, "centre_eV": -6.78, "lower_mark_eV": -9.4, "upper_mark_eV": -2.9}, "Ga 4p": {"electrons_per_atom": 2.3, "centre_eV": -3.05, "lower_mark_eV": -7.4, "upper_mark_eV": -0.9}}, "states_at_the_fermi_level_per_eV_per_atom": 0.51, "mean_states_per_eV_per_atom_in_ranges_from_the_fermi_level": {"−1.5 to 0 eV": 0.63, "−0.3 to 0 eV": 0.57, "0 to 0.3 eV": 0.46, "0 to 1.5 eV": 0.53}, "shares_at_the_fermi_level_percent": {"Ti 3d": 60, "Ga 4p": 22, "Dy 5d": 13, "Ga 4s": 2, "the rest": 4}, "states_at_the_fermi_level_per_eV_per_atom_of_its_element": {"Dy 5d": 0.45, "Ti 3d": 1.07, "Ga 4s": 0.018, "Ga 4p": 0.19}}, "structure": {"cell": {"a": 6.671, "c": 5.54}, "sites": [["Dy", "2a", 0, 0, 0], ["Ti", "4d", 0, 0.5, 0.25], ["Ga", "8h", 0.3056, 0.3056, 0]], "relaxed_in": "r²SCAN", "starting_structure": "a calculated one from the Materials Project"}, "ground_state": {"method": "r²SCAN", "program": "our DFT code", "energy_above_hull_meV_per_atom": 20, "magnetic_order_without_4f_moments": "antiferromagnetic"}, "notes_on_the_results": {"notes": ["Within 1.5 eV of the Fermi level the density of states, per eV and atom and averaged over about 0.1 eV, is highest (0.77) at −0.30 eV. Within 1.5 eV of the Fermi level it is lowest (0.42) at +0.25 eV."]}, "run_times": {"this_property": ["Our DFT code, r²SCAN single point with density of states (14 atoms, 252 k-points, 1,200-point k-mesh for the density of states, spin-polarised): 78 s on 16 vCPUs (AMD EPYC)."]}}